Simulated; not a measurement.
{"formula": "NdAlO3", "space_group": "Pm-3m", "property": "refractive index and optical absorption", "method": {"name": "r²SCAN by independent particles, moved to HSE06's gap, without excitons, local fields, phonons or spin–orbit coupling", "program": "our DFT code"}, "notes": ["The 4f electrons of Nd are held in the core, so every transition from or to them is missing, and the real crystal can absorb light below these onsets.", "The remaining notes are on the crystal's structure and ground state.", "A real form can lie above another if it is made at high pressure or temperature. DFT can also misrank two forms, as r²SCAN puts rutile above anatase, and hcp Co above bcc.", "Nd is calculated as trivalent, with its 4f electrons held in the core, so their moment and levels are left out. Its PAW file is pslibrary's, regenerated with an added f projector that was set by agreement with VASP.", "The gap in r²SCAN is usually too narrow, but the 4f levels that are left out, above all Pr's and Tb's, can really lie inside a wide gap, and make the real one narrower still."], "values": {"refractive_index_at_long_wavelengths": 2.02, "electronic_permittivity": 4.07, "refractive_index_at_589_nm": 2.05, "abbe_number": 45, "onset_of_direct_absorption_at_1_per_μm_eV": 5.84, "onset_above_band_gap_eV": 1.51, "onset_of_direct_absorption_at_10_per_μm_eV": 6.2, "direct_absorption_at_589_nm_per_μm": 0, "efficiency_of_an_ideal_solar_cell_0.5_μm_thick_by_direct_absorption_percent": 0.0}, "structure": {"cell": {"a": 3.746}, "sites": [["Nd", "1a", 0, 0, 0], ["Al", "1b", 0.5, 0.5, 0.5], ["O", "3c", 0, 0.5, 0.5]], "relaxed_in": "r²SCAN", "starting_structure": "a calculated one from the Materials Project"}, "ground_state": {"method": "r²SCAN", "program": "our DFT code", "energy_above_hull_meV_per_atom": 21, "magnetic_order_without_4f_moments": "none"}, "notes_on_the_results": {"notes": ["Every transition is moved up by 0.98 eV, which makes the least direct gap 4.80 eV, as in HSE06. The band gap in HSE06 is 4.33 eV, and without phonons nothing is absorbed between the two.", "The transition across r²SCAN's least direct gap, at Γ, is weak: its Kane energy 2|p|²/m is 0.09 eV, as a mean over polarisations. Several states lie at each end, and the Kane energy is summed over those at one end. The first transition at that point whose mean Kane energy is 1 eV or more lies 1.05 eV higher.", "Direct absorption that is under 1 per μm, but can still matter in a thick piece, begins at the least direct gap of 4.80 eV.", "Up to 12 eV, the mean ε₂, smoothed, has peaks of 6.4 at 9.1 eV and 4.5 at 10.6 eV.", "The onsets share the error of HSE06's gap. In our tests on crystals other than halides to which it gave 4 to 6 eV, HSE06 missed 14 measured band gaps by 0.4 eV on average, nearly always too narrow, and 28 edges of absorption by as much, either way.", "The remaining notes are on the crystal's structure and ground state.", "The crystal lies 21 meV per atom above another structure of this formula, one from the Materials Project in space group R-3c."], "on_the_method": {"known_error": "We have no test with 4f electrons held in the core, and in our tests on 54 other crystals with direct gaps over 1.2 eV, it missed the refractive index measured below the gap by 3% on average."}}, "run_times": {"this_property": ["Our DFT code, HSE06 single point with band energies (5 atoms, 5×5×5 k-mesh, bands at 2 k-points): 15 s on 16 vCPUs (AMD EPYC).", "Our DFT code, r²SCAN single point with independent-particle optics, 2 runs (5 atoms, 500 k-points): 4 s (1 k-point for the optics, 14 empty bands) and 11 s (19 empty bands) on 4 vCPUs (AMD EPYC).", "Together these used 5.0 vCPU-minutes."]}}